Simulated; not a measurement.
{"series": "A free film of a compound in the phase antipolar orthorhombic (Pbca) with (100) faces, 6 layers of cations thick, at its crystal's own lattice, with 2 × (NH3 taken up) on each face of the cell", "what_changes": "the compound", "about": "These values are gathered from the members' own records, and the series may have further members that aren't given here. A pair of members is compared in the methods that have both. The methods disagree on it if two put it in opposite orders, each by more than any stated margin, and it's otherwise too close to tell if one is within that margin. Signs are counted likewise. A percentage is null where the mean size is within the margin. Agreement between methods doesn't show that they're right.", "quantities": [{"quantity": "the mean surface energy of its two faces, against free NH3 at 0 K, in J/m²", "methods_and_checks": ["Single points, in VASP unless another code is named, on r²SCAN+rVV10 structures that the learned potential PET-MAD searched, at 0 K with static nuclei. One-shot HSE06 is HSE06's energy and levels on r²SCAN+rVV10's orbitals, without self-consistency. r²SCAN+rVV10's adsorption energies of water, with no vibrations, against 10 heats measured on oxides' powders: 39% off on average (our mark is 25%), and 10 are too large in size; the changes between them are 59% off (mark 50%), and 26 of 33 go the right way. This missed our marks. r²SCAN+rVV10's adsorption energies of water and ammonia, with no vibrations, against 6 from thermal desorption off single faces of TiO2 and MgO: 24% off on average (our mark is 25%), and 5 are too large in size; the changes between them are 40% off (mark 50%), and 6 of 6 go the right way. This met our marks. r²SCAN+rVV10's surface energies with water, against 7 measured on powders: 62% off on average (our mark is 25%), and 0 are too large in size; the changes between them are 92% off (mark 50%), and 13 of 17 go the right way. This missed our marks. A search with twice the effort, from another seed, found a lower form, by over 0.02 J/m², in 3 of 34 films with an ending or moved ions that keep their phase. The largest gain was 0.09 J/m², or 8% of their mean surface energy. The records give the forms so found, but a film with no such start may have missed as much."], "members": [{"member": "HfO2", "note": "The first empty level of the film lies so near the vacuum's that it may be a state of the vacuum. The bare film that its change counts from is only metastable, 0.37 J/m² over one that has left the phase, in r²SCAN+rVV10.", "r²SCAN+rVV10": 0.558, "r²SCAN": 0.546, "PBEsol": 0.373, "LDA": 0.067, "one-shot HSE06": 0.648, "HSE06": 0.639}, {"member": "ZrO2", "note": "The first empty level of the film lies so near the vacuum's that it may be a state of the vacuum. The bare film that its change counts from is only metastable, 0.33 J/m² over one that has left the phase, in r²SCAN+rVV10.", "r²SCAN+rVV10": 0.494, "r²SCAN": 0.485, "PBEsol": 0.327, "LDA": 0.047, "one-shot HSE06": 0.589, "HSE06": 0.582}, {"member": "Hf0.5Zr0.5O2", "note": "The first empty level of the film lies so near the vacuum's that it may be a state of the vacuum. The bare film that its change counts from is only metastable, 0.36 J/m² over one that has left the phase, in r²SCAN+rVV10.", "r²SCAN+rVV10": 0.524, "r²SCAN": 0.513, "PBEsol": 0.35, "LDA": 0.059, "one-shot HSE06": 0.616, "HSE06": 0.608}], "agreement": {"margin": 0.02, "all methods": {"on_each_member's_sign": {"agree": 3, "disagree": 0}, "on_each_pair's_order": {"agree": 0, "disagree": 0, "too_close_to_tell": 3}}, "r²SCAN against r²SCAN+rVV10": {"on_each_member's_sign": {"agree": 3, "disagree": 0}, "on_each_pair's_order": {"agree": 3, "disagree": 0}, "mean_difference": -0.0107, "mean_absolute_difference_as_percent_of_the_mean_size": 2.0, "mean_absolute_difference_in_changes_between_members_as_percent_of_their_mean_size": 4.7}, "PBEsol against r²SCAN+rVV10": {"on_each_member's_sign": {"agree": 3, "disagree": 0}, "on_each_pair's_order": {"agree": 3, "disagree": 0}, "mean_difference": -0.175, "mean_absolute_difference_as_percent_of_the_mean_size": 33.4, "mean_absolute_difference_in_changes_between_members_as_percent_of_their_mean_size": 28.1}, "LDA against r²SCAN+rVV10": {"on_each_member's_sign": {"agree": 3, "disagree": 0}, "on_each_pair's_order": {"agree": 0, "disagree": 0, "too_close_to_tell": 3}, "mean_difference": -0.468, "mean_absolute_difference_as_percent_of_the_mean_size": 89.0, "mean_absolute_difference_in_changes_between_members_as_percent_of_their_mean_size": 68.8}, "one-shot HSE06 against r²SCAN+rVV10": {"on_each_member's_sign": {"agree": 3, "disagree": 0}, "on_each_pair's_order": {"agree": 3, "disagree": 0}, "mean_difference": 0.0923, "mean_absolute_difference_as_percent_of_the_mean_size": 17.6, "mean_absolute_difference_in_changes_between_members_as_percent_of_their_mean_size": 7.8}, "HSE06 against r²SCAN+rVV10": {"on_each_member's_sign": {"agree": 3, "disagree": 0}, "on_each_pair's_order": {"agree": 3, "disagree": 0}, "mean_difference": 0.0843, "mean_absolute_difference_as_percent_of_the_mean_size": 16.1, "mean_absolute_difference_in_changes_between_members_as_percent_of_their_mean_size": 10.9}}}, {"quantity": "the film's energy over the compound's usual crystal, against free NH3 at 0 K, in meV per cation", "methods_and_checks": ["Single points, in VASP unless another code is named, on r²SCAN+rVV10 structures that the learned potential PET-MAD searched, at 0 K with static nuclei. One-shot HSE06 is HSE06's energy and levels on r²SCAN+rVV10's orbitals, without self-consistency. r²SCAN+rVV10's adsorption energies of water, with no vibrations, against 10 heats measured on oxides' powders: 39% off on average (our mark is 25%), and 10 are too large in size; the changes between them are 59% off (mark 50%), and 26 of 33 go the right way. This missed our marks. r²SCAN+rVV10's adsorption energies of water and ammonia, with no vibrations, against 6 from thermal desorption off single faces of TiO2 and MgO: 24% off on average (our mark is 25%), and 5 are too large in size; the changes between them are 40% off (mark 50%), and 6 of 6 go the right way. This met our marks. r²SCAN+rVV10's surface energies with water, against 7 measured on powders: 62% off on average (our mark is 25%), and 0 are too large in size; the changes between them are 92% off (mark 50%), and 13 of 17 go the right way. This missed our marks. A search with twice the effort, from another seed, found a lower form, by over 0.02 J/m², in 3 of 34 films with an ending or moved ions that keep their phase. The largest gain was 0.09 J/m², or 8% of their mean surface energy. The records give the forms so found, but a film with no such start may have missed as much."], "members": [{"member": "HfO2", "note": "The first empty level of the film lies so near the vacuum's that it may be a state of the vacuum. The bare film that its change counts from is only metastable, 0.37 J/m² over one that has left the phase, in r²SCAN+rVV10.", "r²SCAN+rVV10": 176.5, "r²SCAN": 193.4, "PBEsol": 144.4, "LDA": 47.3, "one-shot HSE06": 234.1, "HSE06": 232.5}, {"member": "ZrO2", "note": "The first empty level of the film lies so near the vacuum's that it may be a state of the vacuum. The bare film that its change counts from is only metastable, 0.33 J/m² over one that has left the phase, in r²SCAN+rVV10.", "r²SCAN+rVV10": 158.5, "r²SCAN": 174.8, "PBEsol": 132.2, "LDA": 39.5, "one-shot HSE06": 218.6, "HSE06": 217.1}, {"member": "Hf0.5Zr0.5O2", "note": "The first empty level of the film lies so near the vacuum's that it may be a state of the vacuum. The bare film that its change counts from is only metastable, 0.36 J/m² over one that has left the phase, in r²SCAN+rVV10.", "r²SCAN+rVV10": 166.2, "r²SCAN": 182.6, "PBEsol": 137.4, "LDA": 43.0, "one-shot HSE06": 224.9, "HSE06": 223.3}], "agreement": {"margin": 3.0, "all methods": {"on_each_member's_sign": {"agree": 3, "disagree": 0}, "on_each_pair's_order": {"agree": 3, "disagree": 0}}, "r²SCAN against r²SCAN+rVV10": {"on_each_member's_sign": {"agree": 3, "disagree": 0}, "on_each_pair's_order": {"agree": 3, "disagree": 0}, "mean_difference": 16.5, "mean_absolute_difference_as_percent_of_the_mean_size": 9.9, "mean_absolute_difference_in_changes_between_members_as_percent_of_their_mean_size": 3.3}, "PBEsol against r²SCAN+rVV10": {"on_each_member's_sign": {"agree": 3, "disagree": 0}, "on_each_pair's_order": {"agree": 3, "disagree": 0}, "mean_difference": -29.1, "mean_absolute_difference_as_percent_of_the_mean_size": 17.4, "mean_absolute_difference_in_changes_between_members_as_percent_of_their_mean_size": 32.2}, "LDA against r²SCAN+rVV10": {"on_each_member's_sign": {"agree": 3, "disagree": 0}, "on_each_pair's_order": {"agree": 3, "disagree": 0}, "mean_difference": -124.0, "mean_absolute_difference_as_percent_of_the_mean_size": 74.1, "mean_absolute_difference_in_changes_between_members_as_percent_of_their_mean_size": 56.7}, "one-shot HSE06 against r²SCAN+rVV10": {"on_each_member's_sign": {"agree": 3, "disagree": 0}, "on_each_pair's_order": {"agree": 3, "disagree": 0}, "mean_difference": 58.8, "mean_absolute_difference_as_percent_of_the_mean_size": 35.2, "mean_absolute_difference_in_changes_between_members_as_percent_of_their_mean_size": 13.9}, "HSE06 against r²SCAN+rVV10": {"on_each_member's_sign": {"agree": 3, "disagree": 0}, "on_each_pair's_order": {"agree": 3, "disagree": 0}, "mean_difference": 57.2, "mean_absolute_difference_as_percent_of_the_mean_size": 34.3, "mean_absolute_difference_in_changes_between_members_as_percent_of_their_mean_size": 14.4}}}, {"quantity": "the film's gap, in eV", "methods_and_checks": ["Single points, in VASP unless another code is named, on r²SCAN+rVV10 structures that the learned potential PET-MAD searched, at 0 K with static nuclei. One-shot HSE06 is HSE06's energy and levels on r²SCAN+rVV10's orbitals, without self-consistency. The crystals' ionisation energies in HSE06, one-shot or self-consistent, against 9 from photoemission on oxides and GaN: 7% off on average (our mark is 10%), and 3 are too large in size; the changes between them are 71% off (mark 50%), and 24 of 27 go the right way. This missed our marks. A search with twice the effort, from another seed, found a lower form, by over 0.02 J/m², in 3 of 34 films with an ending or moved ions that keep their phase. The largest gain was 0.09 J/m², or 8% of their mean surface energy. The records give the forms so found, but a film with no such start may have missed as much. With hydrogen on the faces, the levels depend on which of several nearly tied arrangements is lowest. In 33 of our first 94 watered films with several forms, those within 0.1 eV of each other differed by over 0.5 eV in the vacuum's step, and by up to 1.9 eV, or 30% of an ionisation energy. One-shot gaps are wider than self-consistent ones by 10% in TiO2, 32% in CeO2, and within 5% of them in our other compounds that had both."], "members": [{"member": "HfO2", "note": "The first empty level of the film lies so near the vacuum's that it may be a state of the vacuum. The bare film that its change counts from is only metastable, 0.37 J/m² over one that has left the phase, in r²SCAN+rVV10.", "r²SCAN+rVV10": 4.15, "one-shot HSE06": 4.77, "HSE06": 4.67}, {"member": "ZrO2", "note": "The first empty level of the film lies so near the vacuum's that it may be a state of the vacuum. The bare film that its change counts from is only metastable, 0.33 J/m² over one that has left the phase, in r²SCAN+rVV10.", "r²SCAN+rVV10": 4.2, "one-shot HSE06": 4.83, "HSE06": 4.74}, {"member": "Hf0.5Zr0.5O2", "note": "The first empty level of the film lies so near the vacuum's that it may be a state of the vacuum. The bare film that its change counts from is only metastable, 0.36 J/m² over one that has left the phase, in r²SCAN+rVV10.", "r²SCAN+rVV10": 4.18, "one-shot HSE06": 4.81, "HSE06": 4.71}], "agreement": {"margin": 0.05, "all methods": {"on_each_member's_sign": {"agree": 3, "disagree": 0}, "on_each_pair's_order": {"agree": 0, "disagree": 0, "too_close_to_tell": 3}}, "one-shot HSE06 against r²SCAN+rVV10": {"on_each_member's_sign": {"agree": 3, "disagree": 0}, "on_each_pair's_order": {"agree": 0, "disagree": 0, "too_close_to_tell": 3}, "mean_difference": 0.627, "mean_absolute_difference_as_percent_of_the_mean_size": 15.0, "mean_absolute_difference_in_changes_between_members_as_percent_of_their_mean_size": null}, "HSE06 against r²SCAN+rVV10": {"on_each_member's_sign": {"agree": 3, "disagree": 0}, "on_each_pair's_order": {"agree": 0, "disagree": 0, "too_close_to_tell": 3}, "mean_difference": 0.53, "mean_absolute_difference_as_percent_of_the_mean_size": 12.7, "mean_absolute_difference_in_changes_between_members_as_percent_of_their_mean_size": null}}}, {"quantity": "the crystal's ionisation energy through the film's faces, as their mean, in eV", "methods_and_checks": ["Single points, in VASP unless another code is named, on r²SCAN+rVV10 structures that the learned potential PET-MAD searched, at 0 K with static nuclei. One-shot HSE06 is HSE06's energy and levels on r²SCAN+rVV10's orbitals, without self-consistency. The crystals' ionisation energies in HSE06, one-shot or self-consistent, against 9 from photoemission on oxides and GaN: 7% off on average (our mark is 10%), and 3 are too large in size; the changes between them are 71% off (mark 50%), and 24 of 27 go the right way. This missed our marks. A search with twice the effort, from another seed, found a lower form, by over 0.02 J/m², in 3 of 34 films with an ending or moved ions that keep their phase. The largest gain was 0.09 J/m², or 8% of their mean surface energy. The records give the forms so found, but a film with no such start may have missed as much. With hydrogen on the faces, the levels depend on which of several nearly tied arrangements is lowest. In 33 of our first 94 watered films with several forms, those within 0.1 eV of each other differed by over 0.5 eV in the vacuum's step, and by up to 1.9 eV, or 30% of an ionisation energy. One-shot gaps are wider than self-consistent ones by 10% in TiO2, 32% in CeO2, and within 5% of them in our other compounds that had both."], "members": [{"member": "HfO2", "note": "The first empty level of the film lies so near the vacuum's that it may be a state of the vacuum. The bare film that its change counts from is only metastable, 0.37 J/m² over one that has left the phase, in r²SCAN+rVV10.", "r²SCAN+rVV10": 4.63, "one-shot HSE06": 5.39, "HSE06": 5.3}, {"member": "ZrO2", "note": "The first empty level of the film lies so near the vacuum's that it may be a state of the vacuum. The bare film that its change counts from is only metastable, 0.33 J/m² over one that has left the phase, in r²SCAN+rVV10.", "r²SCAN+rVV10": 4.65, "one-shot HSE06": 5.41, "HSE06": 5.33}, {"member": "Hf0.5Zr0.5O2", "note": "The first empty level of the film lies so near the vacuum's that it may be a state of the vacuum. The bare film that its change counts from is only metastable, 0.36 J/m² over one that has left the phase, in r²SCAN+rVV10.", "r²SCAN+rVV10": 4.63, "one-shot HSE06": 5.39, "HSE06": 5.3}], "agreement": {"margin": 0.05, "all methods": {"on_each_member's_sign": {"agree": 3, "disagree": 0}, "on_each_pair's_order": {"agree": 0, "disagree": 0, "too_close_to_tell": 3}}, "one-shot HSE06 against r²SCAN+rVV10": {"on_each_member's_sign": {"agree": 3, "disagree": 0}, "on_each_pair's_order": {"agree": 0, "disagree": 0, "too_close_to_tell": 3}, "mean_difference": 0.76, "mean_absolute_difference_as_percent_of_the_mean_size": 16.4, "mean_absolute_difference_in_changes_between_members_as_percent_of_their_mean_size": null}, "HSE06 against r²SCAN+rVV10": {"on_each_member's_sign": {"agree": 3, "disagree": 0}, "on_each_pair's_order": {"agree": 0, "disagree": 0, "too_close_to_tell": 3}, "mean_difference": 0.673, "mean_absolute_difference_as_percent_of_the_mean_size": 14.5, "mean_absolute_difference_in_changes_between_members_as_percent_of_their_mean_size": null}}}, {"quantity": "the energy of the change from the bare film, against free NH3 at 0 K, in eV for each (NH3 taken up)", "methods_and_checks": ["Single points, in VASP unless another code is named, on r²SCAN+rVV10 structures that the learned potential PET-MAD searched, at 0 K with static nuclei. One-shot HSE06 is HSE06's energy and levels on r²SCAN+rVV10's orbitals, without self-consistency. r²SCAN+rVV10's adsorption energies of water, with no vibrations, against 10 heats measured on oxides' powders: 39% off on average (our mark is 25%), and 10 are too large in size; the changes between them are 59% off (mark 50%), and 26 of 33 go the right way. This missed our marks. r²SCAN+rVV10's adsorption energies of water and ammonia, with no vibrations, against 6 from thermal desorption off single faces of TiO2 and MgO: 24% off on average (our mark is 25%), and 5 are too large in size; the changes between them are 40% off (mark 50%), and 6 of 6 go the right way. This met our marks. r²SCAN+rVV10's surface energies with water, against 7 measured on powders: 62% off on average (our mark is 25%), and 0 are too large in size; the changes between them are 92% off (mark 50%), and 13 of 17 go the right way. This missed our marks. A search with twice the effort, from another seed, found a lower form, by over 0.02 J/m², in 3 of 34 films with an ending or moved ions that keep their phase. The largest gain was 0.09 J/m², or 8% of their mean surface energy. The records give the forms so found, but a film with no such start may have missed as much."], "members": [{"member": "HfO2", "note": "The first empty level of the film lies so near the vacuum's that it may be a state of the vacuum. The bare film that its change counts from is only metastable, 0.37 J/m² over one that has left the phase, in r²SCAN+rVV10.", "r²SCAN+rVV10": -1.488, "r²SCAN": -1.285, "PBEsol": -1.292, "LDA": -1.724, "one-shot HSE06": -1.075, "HSE06": -1.077}, {"member": "ZrO2", "note": "The first empty level of the film lies so near the vacuum's that it may be a state of the vacuum. The bare film that its change counts from is only metastable, 0.33 J/m² over one that has left the phase, in r²SCAN+rVV10.", "r²SCAN+rVV10": -1.356, "r²SCAN": -1.164, "PBEsol": -1.168, "LDA": -1.589, "one-shot HSE06": -0.974, "HSE06": -0.977}, {"member": "Hf0.5Zr0.5O2", "note": "The first empty level of the film lies so near the vacuum's that it may be a state of the vacuum. The bare film that its change counts from is only metastable, 0.36 J/m² over one that has left the phase, in r²SCAN+rVV10.", "r²SCAN+rVV10": -1.415, "r²SCAN": -1.218, "PBEsol": -1.225, "LDA": -1.649, "one-shot HSE06": -1.019, "HSE06": -1.022}], "agreement": {"margin": 0.03, "all methods": {"on_each_member's_sign": {"agree": 3, "disagree": 0}, "on_each_pair's_order": {"agree": 3, "disagree": 0}}, "r²SCAN against r²SCAN+rVV10": {"on_each_member's_sign": {"agree": 3, "disagree": 0}, "on_each_pair's_order": {"agree": 3, "disagree": 0}, "mean_difference": 0.197, "mean_absolute_difference_as_percent_of_the_mean_size": 13.9, "mean_absolute_difference_in_changes_between_members_as_percent_of_their_mean_size": 8.3}, "PBEsol against r²SCAN+rVV10": {"on_each_member's_sign": {"agree": 3, "disagree": 0}, "on_each_pair's_order": {"agree": 3, "disagree": 0}, "mean_difference": 0.191, "mean_absolute_difference_as_percent_of_the_mean_size": 13.5, "mean_absolute_difference_in_changes_between_members_as_percent_of_their_mean_size": 6.1}, "LDA against r²SCAN+rVV10": {"on_each_member's_sign": {"agree": 3, "disagree": 0}, "on_each_pair's_order": {"agree": 3, "disagree": 0}, "mean_difference": -0.234, "mean_absolute_difference_as_percent_of_the_mean_size": 16.5, "mean_absolute_difference_in_changes_between_members_as_percent_of_their_mean_size": 2.3}, "one-shot HSE06 against r²SCAN+rVV10": {"on_each_member's_sign": {"agree": 3, "disagree": 0}, "on_each_pair's_order": {"agree": 3, "disagree": 0}, "mean_difference": 0.397, "mean_absolute_difference_as_percent_of_the_mean_size": 28.0, "mean_absolute_difference_in_changes_between_members_as_percent_of_their_mean_size": 23.5}, "HSE06 against r²SCAN+rVV10": {"on_each_member's_sign": {"agree": 3, "disagree": 0}, "on_each_pair's_order": {"agree": 3, "disagree": 0}, "mean_difference": 0.394, "mean_absolute_difference_as_percent_of_the_mean_size": 27.8, "mean_absolute_difference_in_changes_between_members_as_percent_of_their_mean_size": 24.2}}}, {"quantity": "the mean surface stress, in N/m", "methods_and_checks": ["Single points, in VASP unless another code is named, on r²SCAN+rVV10 structures that the learned potential PET-MAD searched, at 0 K with static nuclei. One-shot HSE06 is HSE06's energy and levels on r²SCAN+rVV10's orbitals, without self-consistency. It hasn't been checked against measurements. A search with twice the effort, from another seed, found a lower form, by over 0.02 J/m², in 3 of 34 films with an ending or moved ions that keep their phase. The largest gain was 0.09 J/m², or 8% of their mean surface energy. The records give the forms so found, but a film with no such start may have missed as much."], "members": [{"member": "HfO2", "note": "The first empty level of the film lies so near the vacuum's that it may be a state of the vacuum. The bare film that its change counts from is only metastable, 0.37 J/m² over one that has left the phase, in r²SCAN+rVV10.", "r²SCAN+rVV10": -1.34}, {"member": "ZrO2", "note": "The first empty level of the film lies so near the vacuum's that it may be a state of the vacuum. The bare film that its change counts from is only metastable, 0.33 J/m² over one that has left the phase, in r²SCAN+rVV10.", "r²SCAN+rVV10": -1.13}, {"member": "Hf0.5Zr0.5O2", "note": "The first empty level of the film lies so near the vacuum's that it may be a state of the vacuum. The bare film that its change counts from is only metastable, 0.36 J/m² over one that has left the phase, in r²SCAN+rVV10.", "r²SCAN+rVV10": -1.19}]}]}